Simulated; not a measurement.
{"formula": "Ba2AlNpS6", "space_group": "Fm-3m", "property": "relaxed structure and formation energy", "method": {"name": "r²SCAN", "program": "dft", "known_error": "On compounds of Pa to Cm in our tests, with or without rVV10, it missed over 50 measured formation enthalpies by 0.07 to 0.08 eV per atom and 147 volumes by 2.2% on average."}, "notes": ["A learned potential took the relaxation's first steps, and DFT finished it. No distortion of lower symmetry was looked for, except any that an order of spins or orbitals brings, so the crystal may be unstable against one.", "The values with spin–orbit coupling rest on a further run, with no atom moved and the spins started along c. All the others leave it out. With Pa to Cm we haven't tested the coupling's effect on the formation energy against measurement, and it can differ much between functionals and between programs.", "The hull is built from a list of measured and predicted phases of these elements, in the same method. Most of those were relaxed by a learned potential and then loosely by DFT, which in a few left the potential's cell as it was.", "In our tests the cohesive energies of Th to Cm missed by up to 1 eV per atom.", "The states at the Fermi level are averaged over about 0.1 eV.", "The formation energy is relative to bcc Ba, fcc Al, α-Np and orthorhombic S₈.", "Our list of phases has no other structure of this formula, so none was compared.", "A partly filled 5f shell has several states in r²SCAN, and a calculation can end in one that is up to 0.1 eV per atom above the lowest, with another gap and another ranking of the magnetic orders.", "The moments on neptunium are the spins alone, without the orbital moment, which opposes the spin and is usually as large or larger. The real moments on neptunium, and their order, may be quite different, or they may vanish.", "Neptunium has no stable isotope, so this crystal is radioactive.", "r²SCAN can give a metal moments that are too large, or that the real one lacks, and can choose the wrong order."], "values": {"formation_energy_eV_per_atom": -1.826, "energy_above_hull_meV_per_atom": 126, "cohesive_energy_eV_per_atom": 4.8, "band_gap_eV": 0.0, "states_at_fermi_level_per_eV_per_atom": 0.17, "unenhanced_sommerfeld_coefficient_mJ_per_K2_per_mol_of_atoms": 0.41, "density_g_per_cm3": 4.97, "volume_Å3_per_atom": 24.41, "magnetic_order": "ferromagnetic", "kind_of_order_is_decided_in_this_method": true, "net_moment_μB_per_formula_unit": 2.0, "formation_energy_with_spin_orbit_eV_per_atom": -1.835, "band_gap_with_spin_orbit_eV": 0.0, "states_at_fermi_level_with_spin_orbit_per_eV_per_atom": 0.2, "dimensions_of_bonding": 3, "is_polar": false, "nearest_neighbours_Å": {"Al–S": 2.39, "Np–S": 2.57, "Ba–S": 3.51}, "neighbours": {"Ba": "12 S at 3.51 Å [BaS₁₂ cuboctahedron]", "Al": "6 S at 2.39 Å [AlS₆ octahedron]", "Np": "6 S at 2.57 Å [NpS₆ octahedron]", "S": "1 Al at 2.39 Å, 1 Np at 2.57 Å and 4 Ba at 3.51 Å"}, "lowest_mixture_of_other_formulas": [{"formula": "BaNpS3", "space_group": "Pnma", "share_of_atoms": 0.4, "formation_energy_eV_per_atom": -2.18, "structure_is_by_analogy": true}, {"formula": "BaAl2S4", "space_group": "Cccm", "share_of_atoms": 0.28, "formation_energy_eV_per_atom": -1.736, "structure_is_by_analogy": true}, {"formula": "Ba2NpS6", "space_group": "P4_2/nmc", "share_of_atoms": 0.18, "formation_energy_eV_per_atom": -1.781, "structure_is_by_analogy": true}, {"formula": "Ba2AlS4", "space_group": "P-1", "share_of_atoms": 0.14, "formation_energy_eV_per_atom": -1.951, "structure_is_by_analogy": true}], "energy_above_that_mixture_meV_per_atom": 126}, "structure": {"cell": {"a": 9.92}, "sites": [["Ba", "8c", 0.25, 0.25, 0.25], ["Al", "4a", 0, 0, 0], ["Np", "4b", 0.5, 0.5, 0.5], ["S", "24e", 0.2411, 0, 0]], "relaxed_in": "r²SCAN", "before_relaxation": {"source": "a calculated one from the Alexandria database", "space_group": "Fm-3m", "cell": {"a": 9.947}, "sites": [["Ba", "8c", 0.25, 0.25, 0.25], ["Al", "4a", 0, 0, 0], ["Np", "4b", 0.5, 0.5, 0.5], ["S", "24e", 0.2415, 0, 0]]}}, "notes_on_the_results": {"notes": ["Through its 12 S, Ba shares faces with 6 Ba, 4 Al and 4 Np, and corners with 12 Ba. Through its 6 S, Al shares faces with 8 Ba, and corners with 6 Np. Through its 6 S, Np shares faces with 8 Ba, and corners with 6 Al.", "Its electrons could fill whole bands, but these overlap the next by at least 0.78 eV. r²SCAN puts the filled 5f levels of neptunium too high and the empty ones too low, which can close a gap, and then makes its magnetic order unreliable."]}, "run_times": {"relaxation_and_ground_state": ["The learned potential PET-OMat, first guess at the structure, which DFT may not use (10 atoms): 9 s on 4 vCPUs (Intel Xeon).", "r²SCAN single point, 8 runs: from 7 s (10 atoms, 5×5×5 k-mesh, light settings) to 61 s (10 atoms, 8×8×8 k-mesh, spin-polarised) on 4 vCPUs (Intel Xeon), summing to 4.3 min.", "r²SCAN single point, 4 runs (spin-polarised): from 17 s (20 atoms, 64 k-points, light settings) to 82 s (40 atoms, 128 k-points) on 16 vCPUs (Intel Xeon), summing to 3.3 min.", "r²SCAN relaxation, 2 runs (spin-polarised): 27 s (10 atoms, 6×6×6 k-mesh, 5 steps) and 56 s (20 atoms, 108 k-points, 4 steps) on 16 vCPUs (Intel Xeon).", "r²SCAN single point with band energies, 3 runs (10 atoms, 8×8×8 k-mesh, spin-polarised): from 15 s (bands at 11 k-points) to 18 s (bands at 45 k-points) on 16 vCPUs (Intel Xeon), summing to 49 s.", "r²SCAN single point with density of states (10 atoms, 4×4×4 k-mesh, 8×8×8 k-mesh for the density of states, spin-polarised): 32 s on 4 vCPUs (Intel Xeon).", "r²SCAN+SOC single point with density of states (10 atoms, 4×4×4 k-mesh, 8×8×8 k-mesh for the density of states): 88 s on 16 vCPUs (Intel Xeon).", "Together these used 2.2 vCPU-hours."]}}